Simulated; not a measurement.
{"formula": "Co2TiSn", "space_group": "Fm-3m", "property": "shifts of the vibrations at Γ with pressure", "method": {"name": "harmonic modes at Γ, from force constants by displacements in r²SCAN, in cells with 2% less and more volume, with the shape and atoms relaxed, in the same magnetic order", "program": "The DFT code, with our own scripts for the modes and their slopes", "known_error": "In our only test on a metal, Sb, the slope was nearly twice the measured one, while in 14 insulators without moments, half of 62 measured slopes, all under 10 cm⁻¹ per GPa, were met within 0.4."}, "notes": ["A Grüneisen parameter is −d ln ν/d ln V, and a slope is that times the frequency over the bulk modulus, both at zero pressure and 0 K.", "In our tests on 20 non-magnetic metals in r²SCAN, 1.5 times the k-points along each axis changed the highest line's Grüneisen parameter by 3% or less in 18, and by 10 and 14% in the other two.", "In our tests, two codes' Grüneisen parameters differed by up to 0.15 for lines above 170 cm⁻¹, and mostly by up to 0.4 for those from 90 to 150, and none under 90 was compared.", "The k-points can move a metal's low modes far: in our tests a denser mesh raised one by half in one metal, and made a large imaginary one real in another.", "The values leave out spin–orbit coupling.", "The remaining notes are on the crystal's structure and ground state.", "r²SCAN can give a metal moments that are too large, or that the real one lacks, and can choose the wrong order."], "caution": "Some of these results are doubtful; see the notes after them.", "values": {"highest_mode_slope_cm-1_per_GPa": 3.0, "highest_mode_gruneisen_parameter": 2.18, "least_gruneisen_parameter_of_modes_from_50_cm-1": 1.86, "modes": [{"frequency_cm-1": 211, "symmetry": "T2g", "allowed_in": "Raman", "gruneisen_parameter": 1.88, "slope_cm-1_per_GPa": 2.3, "kinetic_energy_and_motion": "Co 100%"}, {"frequency_cm-1": 217, "symmetry": "T1u", "allowed_in": "infrared", "gruneisen_parameter": 1.86, "slope_cm-1_per_GPa": 2.4, "kinetic_energy_and_motion": "Sn 55%, Co 42%"}, {"frequency_cm-1": 232, "symmetry": "T1u", "allowed_in": "infrared", "gruneisen_parameter": 2.18, "slope_cm-1_per_GPa": 3.0, "kinetic_energy_and_motion": "Ti 81%, Co 16%"}], "bulk_modulus_GPa": 171}, "structure": {"cell": {"a": 6.056}, "sites": [["Co", "8c", 0.25, 0.25, 0.25], ["Ti", "4a", 0, 0, 0], ["Sn", "4b", 0.5, 0.5, 0.5]], "relaxed_in": "r²SCAN", "starting_structure": "a measured one from the Crystallography Open Database"}, "ground_state": {"method": "r²SCAN", "program": "dft", "energy_above_hull_meV_per_atom": 0, "magnetic_order": "ferromagnetic"}, "notes_on_the_results": {"notes": ["If it's really a metal, free electrons largely hide the infrared lines.", "A separate calculation of its harmonic spectrum, by frozen waves, found no imaginary mode at its own wavevectors."]}, "run_times": {"this_property": ["r²SCAN relaxation in a fixed cell, 3 runs (4 atoms, 16×16×16 k-mesh, spin-polarised, 1 step): 7 to 8 s each on 16 vCPUs (AMD EPYC), summing to 22 s.", "r²SCAN finite-difference Γ-point phonons with their ground state, 3 runs (4 atoms, 15×15×15 k-mesh, spin-polarised): 81 to 98 s each on 16 vCPUs, summing to 4.3 min.", "Together these used 75 vCPU-minutes."]}}